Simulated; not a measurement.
{"formula": "Sr5Ag2Au", "space_group": "I4/mcm", "property": "plasma frequency and Fermi velocity", "method": {"name": "r²SCAN", "program": "The DFT code and BoltzTraP2 26.3.1", "known_error": "In our tests on 28 metals, its plasma frequencies missed the measured ones by 13% in the median and were mostly too high, most of all in the magnets Fe and FeSn, at 1.7 and 2.6 times the measured."}, "notes": ["BoltzTraP2 interpolated the bands from 1881 irreducible k-points. The sums over the Fermi surface are at 300 K, without spin–orbit coupling. The plasma frequency is Drude's, unscreened. All electrons are taken to have one mean free path λ, which isn't calculated. Correlations that make electrons heavier are left out."], "structure": {"cell": {"a": 8.283, "c": 16.171}, "sites": [["Sr", "4c", 0, 0, 0], ["Sr", "16l", 0.1735, 0.6735, 0.1463], ["Ag", "8h", 0.3812, 0.8812, 0], ["Au", "4a", 0, 0, 0.25]], "relaxed_in": "r²SCAN", "starting_structure": "a calculated one from the Alexandria database"}, "values": {"plasma_frequency_eV": 2.34, "rms_fermi_velocity_1e5_m_per_s": 3.53, "resistivity_times_mean_free_path_1e-16_ohm_m2": 33.6, "lowest_plasma_frequency_eV": 2.25, "highest_plasma_frequency_eV": 2.38, "resistivity_times_mean_free_path_along_best_axis_1e-16_ohm_m2": 32.5, "resistivity_times_mean_free_path_along_worst_axis_1e-16_ohm_m2": 36.1}, "ground_state": {"method": "r²SCAN", "program": "dft", "energy_above_hull_meV_per_atom": 27, "magnetic_order": "none"}, "notes_on_the_results": {"notes": ["The plasma frequency is 2.38 eV in the ab plane and 2.25 along c, with a root mean square of 2.34. On their own k-mesh, these sums have 0.58 states per eV and atom at the Fermi level.", "The resistivity times λ is 32.5 × 10⁻¹⁶ Ω m² in the ab plane and 36.1 along c, with a harmonic mean of 33.6."]}, "run_times": {"this_property": ["r²SCAN single point with band energies, 12 runs (16 atoms, 75 k-points): from 12 s (bands at 20 k-points) to 79 s (bands at 941 k-points) on 16 vCPUs (AMD EPYC), summing to 9.4 min.", "BoltzTraP2, band interpolation and Boltzmann transport, 6 runs (16 atoms): from 2 s (10 bands, 46 irreducible k-points) to 28 s (10 bands, 1,881 irreducible k-points) on 4 vCPUs (AMD EPYC), summing to 47 s.", "Together these used 2.6 vCPU-hours."]}}